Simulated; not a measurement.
{"formula": "Nb6CoAl", "space_group": "Pm-3", "property": "magnetic moments under pressure", "method": {"name": "r²SCAN, from cells of slightly less and more volume with the shape and atoms relaxed, at 0 K", "program": "dft", "known_error": "In our tests of r²SCAN on three strongly magnetic metals, the net moment's fall with pressure was within 12% of the measured one in two of them, but three times too small in YFe₂, and in 29 crystals whose d ln m/d ln V was 1 or more, another meta-GGA found no magnetic order in half, and typically differed by a factor of two in the rest."}, "notes": ["The remaining notes are on the crystal's structure and ground state.", "r²SCAN puts the magnetic metals Cr, Fe and Co too low in energy beside many of their compounds, so one that has been made can seem unstable, most of all where that element is among its competing phases.", "r²SCAN can give a metal moments that are too large, or that the real one lacks, and can choose the wrong order."], "structure": {"cell": {"a": 5.124}, "sites": [["Nb", "6f", 0.2441, 0, 0.5], ["Co", "1a", 0, 0, 0], ["Al", "1b", 0.5, 0.5, 0.5]], "relaxed_in": "r²SCAN", "starting_structure": "a calculated one from the Alexandria database"}, "values": {"log_moment_slope_with_log_volume": 2.3, "hydrostatic_bulk_modulus_GPa": 176}, "ground_state": {"method": "r²SCAN", "program": "dft", "energy_above_hull_meV_per_atom": 58, "magnetic_order": "ferromagnetic"}, "notes_on_the_results": {"notes": ["With 2% less and more volume (steps of 0.02 in ln V), and the shape and atoms relaxed, in the same magnetic order, the pressure changes by +3.66 and −3.37 GPa, which is a bulk modulus of 176 GPa.", "The integral of the spin density's size, which is 0.26 μB per atom, changes by −4.50% when squeezed and by +4.69% when stretched, so d ln m/d ln V is 2.30. The net moment changes by +0.009 and −0.009 μB per formula unit."]}, "run_times": {"this_property": ["r²SCAN relaxation in a fixed cell, 3 runs (8 atoms, 686 k-points, spin-polarised): from 7 s (1 step) to 9 s (3 steps) on 16 vCPUs, summing to 25 s."]}}